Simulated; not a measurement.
{"formula": "CaRh2B2", "space_group": "I4/mmm", "property": "Bader charges", "method": {"name": "r²SCAN, with Bader's analysis of the density", "program": "our DFT code", "known_error": "In our tests on over 100 crystals, our DFT code's and VASP's mean charges of an element differed by 0.01 e in the median, and by about 0.3 e at most, in perchlorates, where our DFT code's match a calculation with all the electrons."}, "notes": ["A Bader charge is not an oxidation state: in a salt it's usually smaller, and in an alloy it also counts how the atoms share the space.", "Our own script averages the atoms' charges, and gives any maximum of the density on a bond between two like atoms of a non-metal or metalloid to those atoms.", "Electrons between the atoms, as in an electride, count as an atom's unless the density has a maximum there."], "structure": {"cell": {"a": 3.859, "c": 9.822}, "sites": [["Ca", "2a", 0, 0, 0], ["Rh", "4d", 0, 0.5, 0.25], ["B", "4e", 0, 0, 0.3348]], "relaxed_in": "r²SCAN", "starting_structure": "a calculated one from the Alexandria database"}, "values": {"mean_charges_e": {"Ca": 1.45, "Rh": -0.53, "B": -0.2}, "mean_basin_volumes_Å3": {"Ca": 13.4, "Rh": 17.9, "B": 12.0}}, "ground_state": {"method": "r²SCAN", "program": "our DFT code", "energy_above_hull_meV_per_atom": 65, "magnetic_order": "none"}, "notes_on_the_results": {"notes": ["The remaining notes are on the crystal's structure and ground state.", "The crystal lies 65 meV per atom above another structure of this formula, a measured one (COD 7209444) in space group Fddd."]}, "run_times": {"this_property": ["Our DFT code, r²SCAN single point with Bader charges (5 atoms, 1,200 k-points): 26 s on 4 vCPUs (Intel Xeon)."]}}